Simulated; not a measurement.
{"formula": "CsBr", "space_group": "Pm-3m", "property": "the elastic constants, and the bulk, shear and Young's moduli", "method": {"name": "small strains, starting from the crystal as relaxed in r²SCAN+rVV10", "program": "our DFT code", "run_in": "r²SCAN+rVV10", "as_run": ["Our DFT code strained the relaxed crystal, in r²SCAN+rVV10."], "in_general": "The cell is strained slightly along each independent direction, its atoms are relaxed, and the elastic constants are read from the stresses, in the ground state's own method and magnetic order. The moduli are Hill's means for a dense polycrystal at 0 K. They say how a perfect crystal gives at first, and nothing of when it yields or breaks. Our DFT code, VASP or ABINIT gives the forces and stresses, and our own scripts fit the constants to them. Outside our DFT code they also relax the atoms, and they correct VASP's stress for its cutoff."}, "notes": ["Our DFT code strained the relaxed crystal, in r²SCAN+rVV10."], "values": {"bulk_modulus_in_GPa": 18, "shear_modulus_in_GPa": 11, "Young's_modulus_in_GPa": 28}, "structure": {"cell": {"a": 4.261}, "sites": [["Cs", "1a", 0, 0, 0], ["Br", "1b", 0.5, 0.5, 0.5]], "relaxed_in": "r²SCAN+rVV10", "starting_structure": "a measured one from the Crystallography Open Database"}, "notes_on_the_results": {"notes": ["Elastic constants in GPa (atoms relaxed under strains of about 1%): C₁₁ = 33.5, C₁₂ = 10.4, C₄₄ = 10.9.", "A polycrystal, by Hill's mean: bulk modulus 18.1 GPa, shear modulus 11.2 GPa, Young's modulus 27.8 GPa, Poisson's ratio 0.24."]}, "run_times": {"this_calculation": ["Our DFT code, r²SCAN+rVV10 relaxation in a fixed cell for the elastic constants, 2 runs (2 atoms, 256 k-points, 1 step): 4 to 5 s each on 4 vCPUs (Intel Xeon)."]}}